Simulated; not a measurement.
{"formula": "Ni2As2O7", "space_group": "P1", "property": "band gap", "method": {"name": "HSE06, without phonons or spin–orbit coupling", "program": "dft", "known_error": "In our tests on 44 magnetic insulators of 3d metals, HSE06 missed the measured gap, mostly an edge of absorption, by 0.7 eV on average, and was usually too wide."}, "notes": ["Whether the gap is direct is judged in the zone of the magnetic cell, which is twice as large as the crystal's primitive cell and folds its bands.", "Excitations within a partly filled d shell can absorb light far below this gap.", "The remaining notes are on the crystal's structure and ground state.", "r²SCAN+U can choose the wrong magnetic order, or give one to a crystal that really has none."], "structure": {"cell": {"a": 5.294, "b": 7.582, "c": 10.19, "alpha": 72.62, "beta": 75.91, "gamma": 84.98}, "sites": [["Ni", "1a", 0, 0, 0], ["Ni", "1a", 0.1284, 0.6005, 0.2111], ["Ni", "1a", 0.279, 0.7129, 0.6582], ["Ni", "1a", 0.4384, 0.3354, 0.8722], ["Ni", "1a", 0.6323, 0.3612, 0.3342], ["Ni", "1a", 0.7847, 0.9499, 0.5443], ["As", "1a", 0.1902, 0.1659, 0.2259], ["As", "1a", 0.2452, 0.1407, 0.6584], ["As", "1a", 0.548, 0.7819, 0.9005], ["As", "1a", 0.5685, 0.7994, 0.3106], ["As", "1a", 0.8567, 0.5075, 0.5628], ["As", "1a", 0.8785, 0.4155, 0.9872], ["O", "1a", 0.0022, 0.6994, 0.5557], ["O", "1a", 0.0336, 0.3303, 0.6489], ["O", "1a", 0.0837, 0.9769, 0.6336], ["O", "1a", 0.1285, 0.513, 0.8534], ["O", "1a", 0.1627, 0.2074, 0.0559], ["O", "1a", 0.2702, 0.7853, 0.0219], ["O", "1a", 0.2879, 0.122, 0.821], ["O", "1a", 0.3479, 0.3384, 0.2384], ["O", "1a", 0.3862, 0.975, 0.2235], ["O", "1a", 0.4152, 0.6116, 0.3169], ["O", "1a", 0.5206, 0.8333, 0.7307], ["O", "1a", 0.5251, 0.188, 0.5349], ["O", "1a", 0.5418, 0.8256, 0.471], ["O", "1a", 0.5541, 0.4804, 0.6655], ["O", "1a", 0.6, 0.5413, 0.9341], ["O", "1a", 0.7487, 0.2241, 0.9739], ["O", "1a", 0.8064, 0.8709, 0.9142], ["O", "1a", 0.8681, 0.4713, 0.1384], ["O", "1a", 0.8698, 0.8316, 0.2074], ["O", "1a", 0.8774, 0.4878, 0.4006], ["O", "1a", 0.9045, 0.121, 0.342]], "relaxed_in": "r²SCAN+U (U = 2.4 eV on Ni)", "starting_structure": "a measured one from the Crystallography Open Database"}, "values": {"band_gap_eV": 4.32, "gap_type": "indirect, but nearly direct", "least_direct_gap_eV": 4.35, "sizes_of_the_largest_moments_within_atomic_spheres_μB": {"Ni": 1.74}}, "ground_state": {"method": "r²SCAN+U", "program": "dft", "energy_above_hull_meV_per_atom": 25, "band_gap_eV": 3.22, "magnetic_order": "antiferromagnetic"}, "run_times": {"this_property": ["HSE06 single point with band energies (66 atoms, 6 k-points, bands at 7 k-points, spin-polarised): 4.7 min on 32 vCPUs (AMD EPYC)."]}}